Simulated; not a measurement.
{"property": "how strain changes a hop's barrier", "host": "bixbyite Y2O3", "formula": "Y2O3", "defect": "an interstitial Hf", "symbol": "Hf_i", "method": "Plane-wave PAW DFT, in a supercell of 160 sites with one k-point away from Γ, Gaussian smearing of 0.01 eV and no symmetry, at 0 K and without vibrations, dispersion or spin–orbit coupling. The starts are the lowest form and the highest saddle of the lowest path for long-range travel that a search with elastic bands had found in r²SCAN, without strain and with an older build. r²SCAN relaxed the atoms to 0.005 eV/Å without strain, and to 0.01 at each strain of the series. The saddle, to twice those forces, came from a minimum-mode search that tested its curvature and order once but not its ends, and was mostly followed by relaxations across that mode and our own Newton steps along it. HSE06 and PBEsol each moved the atoms again, without strain. Each method has its own lattice and elastic constants, and its cutoff's middle is 570 eV in r²SCAN, 510 eV in HSE06 and 510 eV in PBEsol. Each relaxed cell was searched for lower electronic states. A strained one starts from the unstrained structure and magnetic order, so another form may come lower under strain. Dipoles come from the stress less the perfect supercell's, averaged over the defect's own symmetry. Charged formation energies have Kumagai and Oba's correction, with r²SCAN's static permittivity and its slope in the strain. Their dipoles take the band edge's own slope, in place of the program's estimated offset. A barrier is a plain difference of energies.", "known_error": "This kind missed its check against measurements. The main methods missed five measured migration volumes, all small, by 93% of their mean size on average. Only one was in a host with a gap, germanium, where r²SCAN has the right sign but over twice the size. No saddle's anisotropy was checked. A migration volume can depend on the supercell's size, mostly in oxides and Ge. In r²SCAN a larger supercell changed 13 of 77 migration volumes by over 10% and 0.5 Å³, with a median of 19% among those. Ten of them were among the 32 in oxides, and two among the five in Ge.", "definitions": "Strain and stress are positive in tension. The conventional cell's a lies along x and its b in the plane of x and y, and tensors are listed as xx, yy, zz, yz, xz and xy. The elastic dipole is minus the formation energy's slope in the strain, with the atoms' chemical potentials fixed. The relaxation volume is that energy's slope in the pressure, where 1 Å³ is 6.24 meV/GPa. It's the crystal's change of volume at a fixed number of sites. An atom's listed neighbours are only its nearest, and may leave out bonds that are over about a tenth longer. A charged defect's values depend on where its electrons go, and have the Fermi level tied to the valence band's top unless they name the conduction band. Where a strain splits either edge, dipoles and slopes take its mean. The barrier is the saddle's energy over the lowest form's, which needn't lie beside it, and leaves out the defect's formation. The migration dipole is the saddle's less the mean over the lowest form's orientations, and a positive migration volume means that pressure raises the barrier. Under biaxial strain the crystal is a film on the named plane with a free face, and under uniaxial stress a bar along the named direction with free sides, both by linear elasticity. Slopes are for the printed orientation under each equivalent plane or direction. The series takes at each sign the one that lowers the energy most, as if the defect could turn, and does so for the form and the saddle separately, so it gives the easiest copy of this hop, which needn't be enough for long-range travel. The barrier's slopes hold only while a strain splits the lowest form's orientations by less than kT.", "notes": ["This charge needn't be the stable one at a given Fermi level."], "host_crystal": {"space_group": "Ia-3", "a_b_c_Å": {"r²SCAN": [10.609, 10.609, 10.609], "HSE06": [10.587, 10.587, 10.587], "PBEsol": [10.544, 10.544, 10.544]}, "volume_per_atom_Å3": {"r²SCAN": 14.93, "HSE06": 14.83, "PBEsol": 14.65}, "bulk_modulus_GPa": {"r²SCAN": 149, "HSE06": 149, "PBEsol": 149}, "elastic_constants_in_r²SCAN_GPa": {"C11": 223, "C12": 112, "C44": 75}, "band_gap_eV": {"r²SCAN": 4.67, "HSE06": 5.69, "PBEsol": 4.12}, "gap_under_pressure_meV_per_GPa": {"r²SCAN": 27.2, "HSE06": 28.9, "PBEsol": 25.6}}, "lowest_form": {"charge": 2, "net_spin_μB": 0, "structure_in_r²SCAN": {"point_group_within_0.1_Å": "3", "in_words": "One Hf has 3 O at 1.99 Å and 1 Y at 2.84 Å, and lies 0.94 Å from a site of Y, which in the perfect crystal has 6 neighbours at a mean 2.28 Å. One Y lies between the sites, with 3 O at 2.22 Å, 3 O at 2.52 Å, 1 Hf at 2.84 Å and 3 Y at 2.97 to 2.98 Å.", "nearest_atoms_Å": ["Y -0.82 -0.82 -0.82", "Hf 0.82 0.82 0.82", "O 1.63 1.75 -0.74", "O 1.76 -0.74 1.63", "O -0.74 1.63 1.75", "O -1.20 -1.31 1.31", "O -1.31 1.31 -1.20", "O 1.31 -1.20 -1.31", "O -3.32 -0.79 -1.09", "O -1.10 -3.32 -0.79", "O -0.79 -1.10 -3.32", "Y -2.55 0.39 -2.92", "Y 0.39 -2.92 -2.55", "Y -2.92 -2.55 0.39"]}, "Bader_charges_and_volumes_in_r²SCAN": "Hf +1.59 e and 16.9 Å³; Y +1.96 e and 12.8 Å³; the perfect host's O -1.47 e and 16.2 Å³; the perfect host's Y +2.21 e and 12.9 Å³", "elastic_dipole_eV": {"r²SCAN": [12.7, 12.7, 12.7, 2.2, 2.2, 2.2], "HSE06": [13.1, 13.1, 13.1, 2.5, 2.5, 2.5], "PBEsol": [12.4, 12.4, 12.4, 2.1, 2.1, 2.1]}, "relaxation_volume_Å3": {"r²SCAN": 13.6, "HSE06": 14.1, "PBEsol": 13.4}, "relaxation_volume_with_the_Fermi_level_at_the_conduction_band_Å3": {"r²SCAN": 22.3, "HSE06": 23.4, "PBEsol": 21.6}}, "saddle": {"charge": 2, "net_spin_μB": 0, "structure_in_r²SCAN": {"point_group_within_0.1_Å": "1", "in_words": "One Hf lies between the sites, with 3 O at 1.94 to 2.01 Å. The host's other largest moves are Y by 0.96 Å, Y by 0.42 Å, Y by 0.38 Å and O by 0.37 Å.", "nearest_atoms_Å": ["Hf 0.00 0.00 0.00", "O -0.89 -0.33 1.69", "O -0.70 1.76 -0.42", "O 1.64 -0.59 -0.99", "Y 0.81 1.20 -2.46", "Y -2.73 0.72 0.56", "O -0.58 -2.82 -0.58", "Y 1.06 -2.66 0.92"]}, "Bader_charges_and_volumes_in_r²SCAN": "Hf +1.43 e and 17.2 Å³", "elastic_dipole_eV": {"r²SCAN": [22.7, 10.8, 18.3, -6.6, -7.3, -0.2], "HSE06": [23.4, 11.6, 19.4, -6.2, -7.5, 0.0], "PBEsol": [22.4, 11.0, 18.2, -6.2, -7.0, -0.4]}, "relaxation_volume_Å3": {"r²SCAN": 18.6, "HSE06": 19.5, "PBEsol": 18.6}, "relaxation_volume_with_the_Fermi_level_at_the_conduction_band_Å3": {"r²SCAN": 27.3, "HSE06": 28.8, "PBEsol": 26.7}}, "hop": {"largest_moves_between_its_ends": "Hf by (0.3, 2.1, 0.6) Å and Y by (-1.0, 0.8, -1.1) Å", "barrier_eV": {"r²SCAN": 2.13, "HSE06": 2.13, "PBEsol": 2.02}, "migration_dipole_eV": {"r²SCAN": [10.1, -1.9, 5.7, -6.6, -7.3, -0.2], "HSE06": [10.3, -1.5, 6.3, -6.2, -7.5, 0.0], "PBEsol": [10.0, -1.4, 5.8, -6.2, -7.0, -0.4]}, "migration_volume_Å3": {"r²SCAN": 5.0, "HSE06": 5.4, "PBEsol": 5.2}, "slopes_of_the_barrier": {"meV_per_%_of_biaxial_strain": {"(0 0 1)": {"r²SCAN": -25, "HSE06": -27, "PBEsol": -26}, "(0 1 0)": {"r²SCAN": -176, "HSE06": -181, "PBEsol": -173}, "(1 0 0)": {"r²SCAN": 63, "HSE06": 53, "PBEsol": 59}}, "meV_per_%_of_strain_under_uniaxial_stress": {"[1 1 0]": {"r²SCAN": -7, "HSE06": -10, "PBEsol": -6}, "[1 -1 0]": {"r²SCAN": -13, "HSE06": -11, "PBEsol": -15}, "[1 0 -1]": {"r²SCAN": -158, "HSE06": -163, "PBEsol": -153}, "[1 0 1]": {"r²SCAN": 16, "HSE06": 17, "PBEsol": 14}, "[0 1 -1]": {"r²SCAN": -54, "HSE06": -53, "PBEsol": -50}, "[0 1 1]": {"r²SCAN": 105, "HSE06": 95, "PBEsol": 97}}}, "classical_rates_with_an_assumed_prefactor_of_1e13_per_s": {"at_400_°C": {"log10_of_hops_per_s": {"r²SCAN": -2.9, "HSE06": -3.0, "PBEsol": -2.1}, "factor_at_1_GPa_of_pressure": {"r²SCAN": 0.58, "HSE06": 0.56, "PBEsol": 0.57}, "range_of_the_methods_in_decades": 0.8}}}, "agreement_of_the_methods": "Each of the defect's volumes and slopes has 3 methods. Of the 14 that aren't close to zero, they agree on every sign, and their range is a median 7% of the largest size.", "series_in_r²SCAN": {"hydrostatic_pressure": {"volume_change_%": [-1.5, 0.0, 1.5], "pressure_GPa": [2.31, 0.0, -2.16], "lowest_form": {"mean_distance_from_Hf_to_its_3_nearest_O_Å": [1.984, 1.987, 1.989]}, "saddle": {"mean_distance_from_Hf_to_its_3_nearest_O_Å": [1.954, 1.961, 1.967]}, "barrier_eV": [2.197, 2.126, 2.057]}, "biaxial_strain_on_(0 0 1)_unless_another_is_named": {"strain_%": [-2.0, -1.0, 0.0, 1.0, 2.0], "stress_GPa": [-4.7, -2.29, 0.0, 2.16, 4.2], "volume_change_per_unit_strain": 0.99, "lowest_form": {"mean_distance_from_Hf_to_its_3_nearest_O_Å": [1.983, 1.985, 1.987, 1.988, 1.99]}, "saddle": {"plane": ["(1 0 0)", "(1 0 0)", null, "(0 1 0)", "(0 1 0)"], "mean_distance_from_Hf_to_its_3_nearest_O_Å": [1.943, 1.951, 1.961, 1.959, 1.956]}, "barrier_eV": [2.058, 2.073, 2.126, 1.947, 1.774]}, "uniaxial_stress_along_[1 1 0]_unless_another_is_named": {"strain_%": [-1.0, 0.0, 1.0], "stress_GPa": [-1.81, 0.0, 1.76], "volume_change_per_unit_strain": 0.4, "lowest_form": {"direction": ["[1 -1 0]", null, "[1 1 0]"], "mean_distance_from_Hf_to_its_3_nearest_O_Å": [1.985, 1.987, 1.986]}, "saddle": {"direction": ["[0 1 1]", null, "[1 0 -1]"], "mean_distance_from_Hf_to_its_3_nearest_O_Å": [1.954, 1.961, 1.959]}, "barrier_eV": [2.044, 2.126, 1.996]}}, "run_times": ["r²SCAN relaxation and search for lower states of the perfect supercell, in the DFT code (160 atoms): 117 s on 16 vCPUs (AMD EPYC).", "r²SCAN relaxation and search for lower states, in the DFT code (161 atoms): 561 s on 16 vCPUs (AMD EPYC 9755).", "r²SCAN relaxations and searches for lower states under strain of the perfect supercell, in the DFT code, 8 runs (160 atoms): 215 to 550 s each on 16 vCPUs (AMD EPYC).", "r²SCAN relaxations and searches for lower states under strain, in the DFT code (161 atoms): 4,642 s on 16 vCPUs (AMD EPYC 9755).", "r²SCAN saddle search and search for lower states, in the DFT code (161 atoms): 1,424 s on 16 vCPUs (AMD EPYC 9755).", "r²SCAN saddle searches and searches for lower states under strain, in the DFT code (161 atoms): 6,336 s on 16 vCPUs (Intel Xeon 6975P-C).", "HSE06 relaxation and search for lower states of the perfect supercell, in the DFT code (160 atoms): 39 s on one H200.", "HSE06 relaxation and search for lower states, in the DFT code (161 atoms): 55 s on one H100.", "HSE06 saddle search and search for lower states, in the DFT code (161 atoms): 73 s on one H100.", "PBEsol relaxation and search for lower states of the perfect supercell, in the DFT code (160 atoms): 136 s on 8 vCPUs (AMD EPYC).", "PBEsol relaxation and search for lower states, in the DFT code (161 atoms): 218 s on 8 vCPUs (AMD EPYC 9755).", "PBEsol saddle search and search for lower states, in the DFT code (161 atoms): 278 s on 8 vCPUs (AMD EPYC 9755)."]}